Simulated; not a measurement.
{"formula": "Rb2NaGaAs2", "space_group": "Ibam", "property": "orbital make-up of the electronic states", "method": {"name": "r²SCAN+rVV10, with Löwdin's projections of the states", "program": "our DFT code", "known_error": "In our tests on 61 crystals, our DFT code and VASP agreed within 0.05 eV on a centre and 1 point on a share nine times in ten, but another choice of orbitals often changes a share by 10 to 60% of itself, and typically moves a centre by 0.1 eV, or by 0.3 for an early metal's d and 0.7 for a metal's p."}, "notes": ["Our DFT code projects the states on free atoms' orbitals, made orthogonal by Löwdin's method, and our own script averages over energy, so counts and shares are approximate.", "A shell's centre is the mean energy of the middle 80% of its filled states, over all its element's atoms, and its marks are the means around their 10% and 90% points. Its count includes its share of the bonds, so a formally empty shell has one too.", "Energies are from the valence-band top, and states are counted down to −17 eV. A shell may have gaps between its marks, so its centre is a mean and needn't be a level. Weight in a distant band can pull a mark far out, and the centre too.", "The shares of the highest filled and the lowest empty state are means over any states that are degenerate with them. Those within 0.3 eV can differ, since a flatter band nearby can outweigh that state.", "These states are calculated without spin–orbit coupling, which would split Rb 4p.", "The remaining notes are on the crystal's structure and ground state.", "The gap in r²SCAN+rVV10 is typically 20 to 30% too narrow, by our tests."], "caution": "Some of these results are doubtful; see the notes after them.", "values": {"filled_shells": {"Rb 4p": {"electrons_per_atom": 6.0, "centre_eV": -11.98, "lower_mark_eV": -12.2, "upper_mark_eV": -11.7}, "Ga 4s": {"electrons_per_atom": 1.1, "centre_eV": -6.15, "lower_mark_eV": -10.9, "upper_mark_eV": -4.5}, "Ga 4p": {"electrons_per_atom": 1.9, "centre_eV": null, "lower_mark_eV": null, "upper_mark_eV": -1.1}, "As 4s": {"electrons_per_atom": 1.6, "centre_eV": -9.53, "lower_mark_eV": -11.0, "upper_mark_eV": -5.9}, "As 4p": {"electrons_per_atom": 4.3, "centre_eV": -1.36, "lower_mark_eV": -4.1, "upper_mark_eV": -0.2}}, "shares_within_0.3_eV_of_the_valence_band_top_percent": {"As 4p": 93, "Ga 4p": 1, "the rest": 6}, "shares_within_0.3_eV_of_the_conduction_band_bottom_percent": {"As 4s": 26, "As 4p": 13, "Ga 4s": 6, "the rest": 55}, "shares_of_the_highest_filled_state_percent": {"As 4p": 95, "the rest": 4}, "shares_of_the_lowest_empty_state_percent": {"As 4s": 31, "Ga 4s": 4, "As 4p": 4, "the rest": 62}}, "structure": {"cell": {"a": 6.783, "b": 15.33, "c": 6.604}, "sites": [["Rb", "8j", 0.2352, 0.1726, 0], ["Na", "4a", 0, 0, 0.25], ["Ga", "4b", 0.5, 0, 0.25], ["As", "8j", 0.2021, 0.4101, 0]], "relaxed_in": "r²SCAN+rVV10", "starting_structure": "a calculated one, made by putting other elements into a structure from the Materials Project or the Crystallography Open Database and relaxing it with the learned potential PET-OMat"}, "ground_state": {"method": "r²SCAN+rVV10", "program": "our DFT code", "energy_above_hull_meV_per_atom": 0, "magnetic_order": "none"}, "notes_on_the_results": {"notes": ["Part of Ga 4p lies far down, among the s bands, which pull its lower mark down to −10.3 eV, and can pull its centre too, which comes out at −4.22 eV, so neither is given as a value.", "The highest energy at which Rb 4p holds most of the states is −11.76 eV, and the next band begins 0.80 eV above that.", "The rest of the states lies in shells that aren't named, such as most elements' outer s, or in no orbital, as between the atoms. At the conduction-band bottom it is so large that the named shells are a poor description. Most metals' empty p shells aren't projected on, so their neighbours' counts and shares take in part of that weight."]}, "run_times": {"this_property": ["Our DFT code, r²SCAN+rVV10 single point with density of states (12 atoms, 4×4×4 k-mesh, 9×9×9 k-mesh for the density of states): 30 s on 16 vCPUs (Intel Xeon)."]}}